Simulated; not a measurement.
{"formula": "Rb8I4Br3Cl", "space_group": "R-3m", "property": "lattice thermal conductivity", "of": {"temperature_K": 300}, "method": {"name": "the phonons' Boltzmann equation with three-phonon, four-phonon and isotope scattering, and wave-like tunnelling between branches, on forces from r²SCAN+rVV10", "program": "The DFT code, phono3py 4.13 and FourPhonon 1.3, with our own scripts for the force constants", "known_error": "In our tests near 300 K, some in PBEsol, crystals that were too anharmonic for this method or had imaginary modes came out at 0.3 to 4 times the measured value."}, "notes": ["I and Br are ordered here on sites with like surroundings, over which a real sample may mix them at random. The conductivity is the ordered model's. Scattering by disorder is left out, so the disordered alloy's may be several times lower, above all where it mixes unlike masses.", "An element's sites are numbered in the order in which the structure lists them.", "Wavevectors q are in the reciprocal axes of the conventional cell.", "The values leave out spin–orbit coupling.", "The remaining notes are on the crystal's structure and ground state.", "The gap of a halide in r²SCAN+rVV10 is typically 25 to 35% too narrow, by our tests.", "With spin–orbit coupling a gap in r²SCAN+rVV10 is usually too narrow, so it needn't be nearer the real one than the gap without."], "caution": "Some of these results are doubtful; see the notes after them.", "structure": {"cell": {"a": 9.938, "c": 24.418}, "sites": [["Rb", "6c", 0, 0, 0.2439], ["Rb", "18h", 0.1639, 0.8361, 0.5761], ["I", "3a", 0, 0, 0], ["I", "9e", 0.5, 0, 0], ["Br", "9d", 0.5, 0, 0.5], ["Cl", "3b", 0, 0, 0.5]], "relaxed_in": "r²SCAN+rVV10", "starting_structure": "a calculated one from the Alexandria database"}, "values": {"conductivity_W_per_m_K": null}, "ground_state": {"method": "r²SCAN+rVV10", "program": "dft", "energy_above_hull_meV_per_atom": 10, "magnetic_order": "none"}, "notes_on_the_results": {"notes": ["The conductivity isn't settled, since in displacements as large as thermal motion's at 300 K the cubic forces are 34.4% of the harmonic ones, and we trust force constants of the lattice at rest only up to 30%. Its phonons' widths are on average 4.7% of their frequencies. The fitted force constants give no imaginary phonon.", "The solution itself came to 1.40 W/(m K), as a mean over directions. That and the figures below may be far off, and count as no values. In our tests, crystals that were too anharmonic mostly came out at 0.4 to 0.9 times their measured conductivities, but CuI at 4 times. The force constants were fitted to the forces in 84 randomly displaced supercells, with Born charges found by perturbation theory with r²SCAN.", "By direction, the solution came to 1.32 W/(m K) in the plane of a and b, and 1.55 along c.", "The heat capacity is 0.94 MJ/(m³ K). In displacements as large as classical thermal motion's, the cubic forces are 34% of the harmonic ones. The strongest bonds set that figure, which says little of a loosely held atom. Over all the modes, most of which carry little heat, the phonons' widths are on average 4.7% of their frequencies, and would be 2.4% without four-phonon scattering. Four-phonon collisions make 21% of the scattering of those that carry the heat.", "Half of the heat is carried by phonons below 30 cm⁻¹, and nine tenths below 62, in a spectrum that reaches 127. Half is carried by free paths of over 10 nm, in modes that hold 5.6% of the heat capacity. Half is carried by phonons that are faster than 1.4 km/s, and half by those that live longer than 7.0 ps. These medians follow whichever modes still carry the heat, so more scattering can raise them.", "By frequency, in steps of 10 cm⁻¹ from zero, the shares of the heat are 8, 17, 26, 21, 7, 10, 7 and 3%, with 2% above 80. By branch, counted from the lowest at each wavevector, the first 6 carry 21, 15, 11, 6, 6 and 4%, and the other 42 together 36%.", "These are the 8 modes with the largest shares of the heat on this mesh of 441 wavevectors, each with its number of equivalent wavevectors, its frequency, speed and lifetime, and their joint share: branch 1 at q = (0, 1/7, 1/3), ×6, 7 cm⁻¹, 1.0 km/s, 140 ps, 1.6%; branch 2 at q = (0, 1/7, 1/3), ×6, 7 cm⁻¹, 0.99 km/s, 130 ps, 1.4%; branch 2 at q = (1/7, 0, 0), ×6, 9 cm⁻¹, 2.1 km/s, 21 ps, 1.3%; branch 1 at q = (1/7, 0, 1/3), ×6, 9 cm⁻¹, 2.1 km/s, 24 ps, 1.2%; branch 3 at q = (0, 0, 1/3), ×2, 10 cm⁻¹, 2.3 km/s, 54 ps, 1.1%; branch 1 at q = (1/7, 1/7, 0), ×6, 10 cm⁻¹, 0.99 km/s, 110 ps, 1.0%; branch 3 at q = (1/7, 0, 0), ×6, 15 cm⁻¹, 3.0 km/s, 7.9 ps, 1.0%; branch 2 at q = (1/7, 1/7, 1/3), ×12, 16 cm⁻¹, 2.5 km/s, 8.6 ps, 1.0%. The modes nearest Γ also stand for the longer waves that the mesh misses, so their shares, and those of the lowest frequencies, depend on the mesh. The four-phonon rates are sampled at random, so the lifetime and share of a mode that is scattered mostly that way can be far off.", "It would be 26% higher without four-phonon scattering, the same with one isotope of each element, and 2% lower by relaxation times, which treat every collision as resisting the flow. Tunnelling between modes gives 19% of it, or 0.26 W/(m K), which is left out of the shares of the heat above. Our own correction for the longest sound waves, which phono3py's mesh samples poorly, gives 4% of the conductivity. In grains of 100 nm, whose walls scatter every phonon, it is 1.23 W/(m K), or 88% as much. That includes 0.26 W/(m K) of tunnelling, which was calculated again with the walls' scattering added to the modes' widths. Of the heat in those grains, tunnelling aside, half is carried below 31 cm⁻¹ and nine tenths below 64, and the lowest three branches carry 42%. With tunnelling, the conductivity within such a grain is 1.19 W/(m K) along a, 1.19 along b and 1.32 along c. Tunnelling isn't calculated again for the mean values without four-phonon scattering and with one isotope of each element, but is held at 0.26 W/(m K).", "By the fitted force constants, the lowest optical mode at Γ is 26 cm⁻¹, with 42% of its kinetic energy on Rb (42% on Rb2), 39% on I (39% on I2) and 18% on Br; and the lowest mode of the waves that double the cell, at q = (0, 1/2, 1), is 19 cm⁻¹, with 44% of its kinetic energy on Rb (23% on Rb1 and 21% on Rb2), 36% on I (36% on I2) and 20% on Br. Under 40 cm⁻¹ the fit can be off by tens of cm⁻¹, and can hide a weak instability. A mode can be low because its atoms are heavy, so these shares needn't show which atom is held most loosely.", "At 300 K its phonons are strongly damped. Heat then also shifts their frequencies, which is left out, and can change the value by a third or more. This cell is nearly made up of copies of a smaller one, whose branches it folds together, so tunnelling's share isn't settled. In our test, on structures that a learned potential relaxed and with its forces, practically pure MgO, Si and AlN in cells of 16 to 64 atoms got 11 to 25% less conductivity than in their own cells, and up to 22% of it counted as tunnelling, against under 1%.", "A separate calculation of its harmonic spectrum, by frozen waves, found no imaginary mode at its own wavevectors."]}, "run_times": {"this_property": ["Drawing of randomly displaced supercells: 1 s on 4 vCPUs (AMD EPYC).", "r²SCAN+rVV10 single point, 88 runs: from 5 s (48 atoms, 2 k-points) to 65 s (80 atoms, 2 k-points) on 16 vCPUs, summing to 30 min.", "r²SCAN DFPT permittivity and Born charges with their ground state (16 atoms, 16 k-points, further k-points of its own for the field's response): 25 s on 16 vCPUs (Intel Xeon).", "phono3py and FourPhonon, phonon Boltzmann transport with three-phonon scattering and randomly sampled four-phonon processes, after a fit of force constants to given forces (16 atoms, 441 three-phonon q-points): 3.1 min on 16 vCPUs (AMD EPYC).", "Together these used 8.9 vCPU-hours."]}}